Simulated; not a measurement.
{"formula": "C16H16O6", "space_group": "P-1", "property": "effective masses", "method": {"name": "r²SCAN+rVV10 without spin–orbit coupling or phonons, as the bare bands' conductivity masses, averaged over each edge's carriers at 300 K", "program": "The DFT code and BoltzTraP2 26.3.1"}, "notes": ["A carrier's mass is the harmonic mean over directions.", "The distance to the next band is the least at one k-point, among the states within 0.1 eV of the edge.", "A density-of-states mass gives the effective density of states at 300 K, and can lie under the conductivity mass where a band isn't parabolic.", "Coordinates of k are in the reciprocal axes of the conventional cell.", "The remaining notes are on the crystal's structure and ground state.", "In a crystal of molecules, the gap in r²SCAN+rVV10 was typically 35 to 45% narrower than by G₀W₀ in our tests."], "values": {"electron_mass_mₑ": 5.0, "electron_masses_by_direction_mₑ": {"at 18° from [10−1]": 2.5, "at 20° from a": 6.7, "at 15° from the normal to the ac plane": 17}, "electron_density_of_states_mass_mₑ": 5.1, "effective_density_of_conduction_states_at_300_K_per_cm3": 2.9e+20, "conduction_bottom_at": "zone-boundary point k = (0.5, 0, 0)", "distance_to_the_next_conduction_band_eV": 0.29, "hole_mass_mₑ": 4.0, "hole_masses_by_direction_mₑ": {"at 14° from [10−1]": 2.9, "at 14° from b": 3.6, "at 20° from [1−11]": 7.2}, "hole_density_of_states_mass_mₑ": 3.4, "effective_density_of_valence_states_at_300_K_per_cm3": 1.6e+20, "valence_top_at": "zone-boundary point k = (0.5, 0.5, 0.5)", "distance_to_the_next_valence_band_eV": 1.14}, "structure": {"cell": {"a": 6.78, "b": 7.298, "c": 7.922, "alpha": 67.8, "beta": 73.83, "gamma": 73.55}, "sites": [["C", "2i", 0.0057, 0.2664, 0.4056], ["C", "2i", 0.1805, 0.4699, 0.1288], ["C", "2i", 0.2446, 0.6724, 0.0424], ["C", "2i", 0.3426, 0.0428, 0.8159], ["C", "2i", 0.3883, 0.8823, 0.7507], ["C", "2i", 0.3816, 0.2324, 0.6922], ["C", "2i", 0.4679, 0.26, 0.5082], ["C", "2i", 0.4797, 0.9035, 0.5607], ["H", "2i", 0.0593, 0.7267, 0.4547], ["H", "2i", 0.115, 0.7357, 0.6595], ["H", "2i", 0.1008, 0.7883, 0.0471], ["H", "2i", 0.1319, 0.1348, 0.4065], ["H", "2i", 0.28, 0.0278, 0.9607], ["H", "2i", 0.3437, 0.6838, 0.125], ["H", "2i", 0.339, 0.3559, 0.7478], ["H", "2i", 0.5059, 0.5932, 0.5862], ["O", "2i", 0.0867, 0.4486, 0.3048], ["O", "2i", 0.2056, 0.3477, 0.0523], ["O", "2i", 0.3514, 0.6942, 0.8578]], "relaxed_in": "r²SCAN+rVV10", "starting_structure": "a measured one from the Crystallography Open Database"}, "ground_state": {"method": "r²SCAN+rVV10", "program": "dft", "energy_above_hull_meV_per_atom": 226, "magnetic_order": "none"}, "notes_on_the_results": {"notes": ["The remaining notes are on the crystal's structure and ground state.", "Its volume ends 8% smaller than in the measured structure from which it began. The calculation leaves out thermal and zero-point expansion."], "on_the_method": {"known_error": "We have no test on crystals of molecules or on bands as narrow as its electrons' and holes', whose masses depend strongly on the functional, and whose real carriers often hop as small polarons."}}, "run_times": {"this_property": ["r²SCAN+rVV10 single point with band energies, 5 runs (38 atoms, 36 k-points): from 7 s (bands at 33 k-points) to 36 s (bands at 292 k-points) on 16 vCPUs, summing to 1.9 min.", "BoltzTraP2, band interpolation and Boltzmann transport (38 atoms, 3 bands, 373 irreducible k-points): 5 s on 4 vCPUs (AMD EPYC).", "Together these used 32 vCPU-minutes."]}}